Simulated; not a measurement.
{"material": "amorphous Si₄₀Sb₂₂Te₃₈", "family": "selector and phase-change alloys", "design": {"base": "Sb", "second": "Si", "second_percent": 40, "third": "Te", "third_percent": 38, "fourth": null, "fourth_percent": 0}, "nominal_atomic_percent": {"Sb": 22.0, "Si": 40.0, "Te": 38.0}, "method": "One cell of this glass, which learned potentials quenched from the melt and DFT then relaxed. One cell's values scatter about the glass's. The melts were cooled under a load, which was chosen to bring six trial glasses near their measured densities. So fast a quench leaves more disorder than a real glass has, and the composition may really crystallise or unmix. VASP then calculated the cells in r²SCAN+rVV10 at one k-point, without spin. A cell counts as relaxed if no force is over 0.15 eV/Å. A learned potential proposes how the ions follow a strain or a field, and directions in which it slides are pinned. That can leave one cell's modulus a fifth too high. The moduli are Voigt's averages, an upper bound. Neighbours are counted within 0.4 Å of the sum of their covalent radii but not across four-membered rings, and their means are over the atoms. The mean bond length averages each kind of bond's median. The formation energy is from the elements' crystals and molecules, whose runs had their own cutoff and k-meshes, with no correction. The electrons' responses are plain r²SCAN's. The spectrum is of independent electrons on a finer mesh, with the empty bands raised by HSE06's shift. Tauc's line is fitted where α is 100,000 to 400,000 per cm. The index is at 1550 nm, from that spectrum alone. The index leaves out the defects' absorption, below the Tauc gap or under 0.25 eV in r²SCAN. A nearly gapless cell's index can be a fifth from the others'.", "check_against_measurements": {"summary": "Against measurements on chalcogenide films and glasses, this method's mean error, and its root-mean-square error in a change, were: density 3% low and 4% (32 cases, and 1 with no value); Young's modulus 14% low and 20% (32 cases); index 7% high and 11% (18 cases); dielectric constant κ 4% high and 24% (8 cases, and 2 with no value); Tauc gap 22% low and 29% (27 cases). Over amorphous materials of all sorts, they were 1% high and 2% for 50 bond lengths, and 1% high and 13% for 53 coordination numbers. Between like materials the Tauc gap did no better than predicting no change. There were too few cases to judge dielectric constant κ. No formation energy or thermal conductivity was compared.", "properties": {"density": {"bar": "met", "least_change_taken_as_resolved": "10%"}, "Young's modulus": {"bar": "missed, with an error in a change of 20%, against a bar of 13% and 44% for predicting no change", "least_change_taken_as_resolved": "22%"}, "refractive index": {"bar": "missed, with an error in a change of 11%, against a bar of 3.5% and 22% for predicting no change", "least_change_taken_as_resolved": "13%"}, "mean bond length": {"bar": "missed, with an error in a change of 2.7% among films, against a bar of 2% and 22% for predicting no change", "least_change_taken_as_resolved": "4%"}, "mean coordination number": {"bar": "missed, with an error in a change of 13% (15% among films), against a bar of 10% and 69% for predicting no change", "least_change_taken_as_resolved": "17%"}}, "failed": {"Tauc gap, between like materials": "an error in a change of 29%, against a bar of 9% and 24% for predicting no change"}}, "atoms_in_the_cell": {"Sb": 22, "Si": 40, "Te": 38}, "density_g_per_cm3": 4.679, "youngs_modulus_gpa": 30.253, "mean_coordination": 3.02, "mean_bond_length_angstrom": 2.579, "formation_energy_ev_per_atom": 0.094, "bulk_modulus_gpa": 24.819, "shear_modulus_gpa": 11.664, "failures": [], "structure_from_the_learned_potential": {"cubic_cell_side_angstrom": 14.492, "positions_angstrom": {"Sb": [[4.281, 8.489, 9.531], [6.492, 0.129, 11.663], [14.106, 4.034, 10.466], [8.793, 0.081, 7.026], [12.097, 2.814, 4.928], [10.059, 8.003, 7.619], [6.748, 7.34, 0.86], [3.834, 12.24, 8.529], [7.929, 13.329, 2.642], [1.905, 2.094, 10.077], [14.225, 9.875, 2.204], [10.819, 5.423, 5.154], [13.105, 3.423, 2.323], [7.428, 12.456, 5.535], [13.827, 6.347, 3.431], [4.066, 11.007, 11.531], [13.291, 0.618, 7.956], [3.673, 14.411, 12.525], [6.906, 4.725, 13.454], [13.691, 9.733, 8.921], [4.043, 6.06, 7.767], [12.548, 4.697, 8.16]], "Si": [[4.957, 9.061, 5.659], [12.253, 8.779, 10.889], [3.33, 2.244, 13.841], [3.594, 10.952, 2.899], [9.363, 1.04, 3.08], [1.475, 5.58, 2.222], [6.183, 1.736, 4.409], [7.62, 7.016, 8.097], [6.177, 14.393, 1.057], [9.972, 5.853, 2.711], [6.813, 5.382, 4.839], [3.524, 2.192, 1.691], [4.114, 13.445, 0.372], [7.201, 3.672, 1.344], [9.397, 1.349, 13.836], [2.022, 9.286, 3.447], [1.192, 10.768, 0.156], [11.723, 12.616, 10.583], [10.89, 4.22, 1.298], [5.442, 14.126, 5.183], [13.611, 6.293, 13.89], [2.675, 0.044, 1.824], [11.754, 11.426, 8.608], [3.501, 11.226, 0.6], [4.606, 14.482, 7.339], [1.188, 5.219, 14.384], [0.344, 14.077, 1.548], [8.43, 1.884, 5.103], [5.989, 7.043, 6.339], [9.249, 2.566, 1.295], [8.616, 4.21, 5.798], [2.567, 9.183, 5.71], [7.804, 14.12, 13.871], [4.455, 3.991, 12.786], [12.849, 0.922, 1.42], [13.109, 7.566, 1.286], [5.79, 1.979, 2.114], [7.613, 5.627, 2.623], [13.965, 7.671, 12.034], [10.795, 7.846, 1.779]], "Te": [[8.676, 2.888, 11.971], [8.729, 8.544, 4.908], [2.483, 1.378, 7.297], [11.534, 14.201, 3.219], [6.522, 1.202, 8.385], [11.817, 0.614, 13.575], [14.473, 12.594, 3.509], [3.357, 6.152, 13.393], [6.746, 7.582, 10.433], [1.707, 6.964, 6.487], [4.943, 3.748, 5.359], [0.224, 12.916, 13.789], [13.967, 13.84, 10.388], [13.022, 8.221, 6.729], [4.373, 3.506, 10.324], [10.781, 9.73, 3.477], [6.558, 11.99, 10.706], [0.867, 6.532, 10.25], [9.743, 14.067, 10.619], [11.107, 2.254, 8.711], [12.015, 12.934, 6.635], [5.852, 10.455, 7.605], [14.384, 3.782, 6.223], [1.718, 11.281, 6.828], [5.117, 9.795, 13.859], [3.346, 7.302, 2.527], [11.62, 4.778, 13.393], [3.19, 13.311, 4.08], [11.627, 10.778, 12.361], [9.413, 10.552, 8.576], [9.213, 8.165, 14.312], [8.18, 4.545, 8.291], [10.667, 6.925, 10.377], [1.96, 3.342, 3.276], [1.417, 9.163, 12.727], [0.88, 2.816, 13.572], [5.866, 10.045, 3.498], [8.902, 12.043, 0.302]]}}, "structure_relaxed_by_dft": {"cubic_cell_side_angstrom": 14.534, "positions_angstrom": {"Sb": [[4.345, 8.617, 9.347], [6.426, 0.117, 11.72], [14.186, 3.942, 10.433], [8.813, 0.192, 6.984], [12.006, 2.789, 4.961], [10.012, 8.038, 7.62], [6.91, 7.362, 0.815], [3.786, 12.375, 8.53], [7.944, 13.428, 2.657], [1.974, 2.012, 10.041], [14.247, 9.903, 2.26], [10.812, 5.444, 5.208], [13.034, 3.416, 2.374], [7.426, 12.572, 5.544], [13.861, 6.165, 3.452], [4.099, 10.93, 11.517], [13.402, 0.519, 7.98], [3.637, 14.416, 12.596], [6.964, 4.715, 13.402], [13.8, 9.707, 8.893], [4.016, 5.991, 7.867], [12.646, 4.673, 8.148]], "Si": [[4.966, 9.167, 5.729], [12.368, 8.678, 10.845], [3.318, 2.221, 13.847], [3.552, 10.988, 2.917], [9.351, 1.14, 3.064], [1.518, 5.572, 2.222], [6.15, 1.815, 4.377], [7.623, 7.043, 8.09], [6.164, 14.453, 1.059], [9.974, 5.871, 2.766], [6.776, 5.466, 4.836], [3.519, 2.165, 1.643], [4.112, 13.449, 0.398], [7.202, 3.69, 1.289], [9.391, 1.36, 13.854], [1.991, 9.318, 3.504], [1.16, 10.735, 0.189], [11.821, 12.553, 10.63], [10.885, 4.281, 1.308], [5.41, 14.232, 5.128], [13.674, 6.339, 13.99], [2.65, 0.031, 1.805], [11.829, 11.384, 8.636], [3.472, 11.233, 0.606], [4.591, 0.032, 7.303], [1.211, 5.233, 14.434], [0.326, 14.119, 1.587], [8.401, 1.972, 5.072], [5.945, 7.094, 6.391], [9.264, 2.613, 1.244], [8.563, 4.272, 5.797], [2.555, 9.199, 5.774], [7.79, 14.186, 13.902], [4.496, 3.936, 12.808], [12.88, 0.934, 1.385], [13.194, 7.591, 1.375], [5.777, 2.008, 2.069], [7.621, 5.628, 2.621], [14.051, 7.617, 12.075], [10.892, 7.85, 1.894]], "Te": [[8.787, 2.949, 11.994], [8.698, 8.528, 4.878], [2.517, 1.513, 7.245], [11.521, 14.306, 3.207], [6.53, 1.18, 8.397], [11.826, 0.686, 13.573], [14.506, 12.856, 3.691], [3.448, 6.109, 13.512], [6.795, 7.758, 10.392], [1.692, 6.952, 6.553], [4.896, 3.828, 5.336], [0.039, 12.84, 13.936], [14.076, 13.776, 10.421], [13.242, 8.586, 6.396], [4.394, 3.498, 10.317], [10.923, 9.653, 3.705], [6.659, 11.953, 10.928], [1.01, 6.409, 10.394], [9.863, 14.024, 10.809], [11.255, 2.226, 8.799], [12.096, 12.898, 6.662], [5.898, 10.693, 7.609], [14.4, 3.689, 6.164], [1.714, 11.351, 6.84], [5.077, 9.746, 13.926], [3.335, 7.336, 2.528], [11.644, 4.882, 13.471], [3.129, 13.354, 4.092], [11.753, 10.666, 12.35], [9.449, 10.559, 8.678], [9.357, 8.346, 14.463], [8.086, 4.546, 8.299], [10.683, 6.89, 10.365], [1.938, 3.294, 3.235], [1.445, 9.114, 12.801], [0.866, 2.838, 13.605], [5.837, 10.094, 3.506], [8.94, 12.144, 0.311]]}}, "run_times": ["melt and quench on a learned NEP in LAMMPS, and an anneal on PET-MAD-S 1.6, 6 runs (100 atoms): 1,196 to 1,232 s each on 4 vCPUs (AMD EPYC).", "r²SCAN+rVV10 relaxation in VASP, 6 runs (100 atoms): 550 to 938 s each on 16 vCPUs (AMD EPYC, Intel Xeon).", "r²SCAN response to a field in VASP, with no result, 2 runs: 100 to 133 s each on 16 vCPUs (AMD EPYC).", "r²SCAN+rVV10 elastic constants in VASP, 6 runs (100 atoms): 564 to 1,254 s each on 16 vCPUs (AMD EPYC, Intel Xeon).", "HSE06 levels in VASP, 4 runs (100 atoms): 128 to 305 s each on 16 vCPUs (AMD EPYC, Intel Xeon).", "r²SCAN optical spectrum in VASP, 4 runs (100 atoms): 357 to 966 s each on 16 vCPUs (AMD EPYC, Intel Xeon).", "r²SCAN response to a field in VASP, 2 runs (100 atoms): 2,267 to 2,916 s each on 16 vCPUs (AMD EPYC).", "r²SCAN+rVV10 force constants in VASP, 2 runs (100 atoms): 495 to 603 s each on 16 vCPUs (AMD EPYC, Intel Xeon)."]}